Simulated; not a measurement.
{"formula": "KCdNpCl6", "space_group": "P-31c", "property": "magnetic ground state among collinear orders", "method": {"name": "r²SCAN+rVV10", "program": "dft", "known_error": "On compounds of Ce, Yb and the actinides in our tests, it told rightly whether a magnet has a net moment or is an antiferromagnet in 29 of 41, and gave moments to 30 of 43 that have no magnetic order."}, "notes": ["The moments are spins alone, and a site's is that within a sphere whose radius is about 0.4 of its atom's shortest bond.", "The values with spin–orbit coupling rest on a further run, with no atom moved and the spins started along c. All the others leave it out. A small change in an actinide's spin doesn't show that the coupling matters little.", "A partly filled 5f shell has several states in r²SCAN, and a calculation can end in one that is up to 0.1 eV per atom above the lowest, with another gap and another ranking of the magnetic orders.", "The moments on neptunium are the spins alone, without the orbital moment, which opposes the spin and is usually as large or larger. The real moments on neptunium, and their order, may be quite different, or they may vanish.", "r²SCAN puts the filled 5f levels of neptunium too high and the empty ones too low, so the real gap may be much wider than r²SCAN's, as it was by 1.5 to 2 eV in our tests of three dioxides.", "With spin–orbit coupling a gap in r²SCAN+rVV10 is usually too narrow, so it needn't be nearer the real one than the gap without."], "caution": "Some of these results are doubtful; see the notes after them.", "values": {"magnetic_order": "ferromagnetic", "kind_of_order_is_decided_in_this_method": false, "net_moment_μB_per_formula_unit": 4.0, "magnetisation_T": 0.17, "site_moments_μB": {"Np": 3.69}, "with_spin_orbit": {"sizes_of_spin_moments_μB": {"Np": 3.56}, "net_spin_moment_μB_per_formula_unit": 3.88}, "without_it_on_the_same_k_points": {"sizes_of_spin_moments_μB": {"Np": 3.69}, "net_spin_moment_μB_per_formula_unit": 4.0}, "list_of_orders_from_another_structure_or_filling": [{"order": "spins opposed in 2/3 of the Np–Np pairs at 7.04 Å and half at 7.58 Å", "energy_meV_per_magnetic_atom": -50}, {"order": "spins opposed in 2/3 of the Np–Np pairs at 7.04 Å and 1/3 at 7.58 Å", "energy_meV_per_magnetic_atom": -0.5}, {"order": "spins opposed in 2/3 of the Np–Np pairs at 7.04 Å and 2/3 at 7.58 Å", "energy_meV_per_magnetic_atom": -0.2}, {"order": "spins opposed in none of the Np–Np pairs at 7.04 Å and all at 7.58 Å", "energy_meV_per_magnetic_atom": 0.0}, {"order": "parallel spins", "energy_meV_per_magnetic_atom": 0}]}, "structure": {"cell": {"a": 6.999, "c": 12.946}, "sites": [["K", "2b", 0, 0, 0], ["Cd", "2c", "1/3", "2/3", 0.25], ["Np", "2d", "2/3", "1/3", 0.25], ["Cl", "12i", 0.0127, 0.3734, 0.1328]], "relaxed_in": "r²SCAN+rVV10", "starting_structure": "a calculated one from the Alexandria database"}, "ground_state": {"method": "r²SCAN+rVV10", "program": "dft", "energy_above_hull_meV_per_atom": 72}, "notes_on_the_results": {"notes": ["By their coarse meshes of k-points, the list's energies can be several meV off.", "The magnetic order is undecided, since the lowest states are too close to rank with confidence. One of them has opposed spins and no net moment, and the values are for another.", "This is the lowest state found from six collinear starts. The list's distances and energies, per Np, are from rougher runs with fewer k-points, on the structure to which parallel spins first relaxed. With the two compared states relaxed and with the full k-points, the best other state (spins opposed in none of the pairs at 7.04 Å and all at 7.58 Å) lies within 0.1 meV per Np of it. The list leaves out further states, from 0.0 up.", "Parallel spins gain 61 meV per Np by a distortion that changes the crystal's symmetry, to which an opposed order led, and the comparison allows for that. Much of that gain may come from another filling of the f orbitals, and not from the atoms' moves.", "A distortion to a lower symmetry strains the crystal by up to 1.0% and shifts atoms by up to 0.04 Å, which is averaged out in the structure that is given.", "The list is from before parallel spins gained 61 meV per Np, so its differences hold much of that gain, and aren't couplings of the spins."]}}